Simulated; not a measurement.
{"formula": "Bi8Se9", "space_group": "R-3m", "property": "phonon spectrum", "method": {"name": "harmonic phonons by finite displacements in r²SCAN+rVV10", "program": "The DFT code for the forces and phonopy 4.13 for the interpolation, with our own scripts for the force constants and sums", "known_error": "In our tests on crystals that r²SCAN makes metals without moments, the entropy at 298 K was typically 2% from the measured one and at worst 13% too low (13 crystals), the highest optical frequency at Γ, without any longitudinal shift, typically 4% and at worst 14% (14), and the zone's boundary wasn't tested."}, "notes": ["The force constants are from frozen waves at 4 distinct wavevectors, on a superlattice that is at least 8 Å across. One 10.5 Å across wasn't run, since it might have passed our limits on one calculation's memory, time or number of runs.", "The k-mesh stands for a supercell 42 Å across, and not the 48 or more that we aim at in a metal, to keep within our limits on one calculation's memory and time. The softest waves were calculated again with more k-points.", "The electrons are smeared by 0.15 eV, which weakens any anomaly that comes from the Fermi surface.", "The sums over the modes are given whether or not the crystal survives to each temperature, and leave out anharmonicity, thermal expansion and the electrons' part.", "The k-points can move a metal's low modes far: in our tests a denser mesh raised one by half in one metal, and made a large imaginary one real in another.", "An instability that the Fermi surface causes between the calculated wavevectors could be missed, as could a weak one to a uniform strain.", "The Debye temperature is that of a Debye spectrum with the same mean frequency, and can lie far from the usual one, which rests on the sound waves.", "The dispersion's lines are in the reciprocal axes of the conventional cell, and run from Γ up to the wave that doubles the primitive cell. A point with * is interpolated, which is least sure for the lowest branches, and can make a real mode imaginary. On a superlattice under 10 Å across, a low mode with * can be off by half or more, as one was in our test of HfVGe.", "Wavevectors q are in the reciprocal axes of the conventional cell.", "The vibrations are calculated without spin–orbit coupling, which can shift them with such heavy atoms."], "caution": "Some of these results are doubtful; see the notes after them.", "values": {"has_imaginary_modes": false, "highest_frequency_cm-1": 178, "optical_frequencies_at_gamma_cm-1": [13, 13, 14, 14, 19, 20, 21, 21, 31, 39, 39, 40, 40, 40, 40, 66, 69, 71, 76, 76, 84, 84, 86, 86, 107, 107, 130, 130, 131, 131, 133, 133, 133, 136, 136, 138, 138, 139, 139, 148, 156, 157, 164, 171, 175, 176, 177, 178], "frequencies_at_zone_boundary_cm-1": {"q = (0, 0, 3/2)": [8, 8, 8, 8, 10, 11, 16, 16, 21, 21, 25, 29, 39, 39, 40, 40, 40, 40, 66, 68, 71, 77, 77, 83, 83, 86, 86, 105, 105, 130, 130, 130, 130, 130, 133, 133, 136, 136, 138, 138, 139, 139, 152, 154, 157, 167, 168, 175, 176, 176, 178], "q = (1/2, 0, 1/2)": [33, 36, 41, 42, 43, 45, 46, 46, 46, 54, 54, 54, 55, 55, 55, 69, 71, 71, 82, 87, 88, 88, 89, 89, 90, 92, 92, 113, 115, 118, 121, 121, 123, 124, 124, 130, 131, 131, 131, 132, 134, 135, 142, 143, 145, 152, 153, 156, 159, 160, 162], "q = (0, 1/2, 1)": [33, 36, 41, 42, 42, 45, 46, 46, 46, 54, 54, 55, 55, 55, 55, 69, 71, 71, 82, 87, 88, 88, 89, 89, 90, 91, 92, 113, 115, 118, 121, 122, 123, 124, 124, 130, 130, 131, 132, 132, 134, 134, 142, 142, 145, 152, 153, 156, 159, 160, 162]}, "dispersion_cm-1": {"(ζ, 0, 0)": {"ζ = 0": [0, 0, 0, 13, 13, 14, 14, 19, 20, 21, 21, 31, 39, 39, 40, 40, 40, 40, 66, 69, 71, 76, 76, 84, 84, 86, 86, 107, 107, 130, 130, 131, 131, 133, 133, 133, 136, 136, 138, 138, 139, 139, 148, 155, 157, 164, 171, 175, 176, 177, 178], "ζ = 3/4*": [19, 27, 32, 35, 36, 42, 42, 42, 43, 44, 45, 45, 47, 49, 50, 62, 62, 63, 79, 80, 81, 101, 103, 103, 107, 108, 109, 109, 116, 117, 119, 121, 123, 124, 125, 127, 128, 128, 129, 134, 136, 136, 138, 140, 143, 156, 158, 161, 162, 163, 164], "ζ = 3/2": [33, 36, 41, 42, 43, 45, 46, 46, 46, 54, 54, 54, 55, 55, 55, 69, 71, 71, 82, 87, 88, 88, 89, 89, 90, 92, 92, 113, 115, 118, 121, 121, 123, 124, 124, 130, 131, 131, 131, 132, 134, 135, 142, 143, 145, 152, 153, 156, 159, 160, 162]}, "(ζ, ζ, 0)": {"ζ = 0": [0, 0, 0, 13, 13, 14, 14, 19, 20, 21, 21, 31, 39, 39, 40, 40, 40, 40, 66, 69, 71, 76, 76, 84, 84, 86, 86, 107, 107, 130, 130, 131, 131, 133, 133, 133, 136, 136, 138, 138, 139, 139, 148, 155, 157, 164, 171, 175, 176, 177, 178], "ζ = 1/3*": [36, 36, 45, 46, 46, 46, 47, 47, 53, 61, 61, 62, 62, 66, 67, 79, 79, 80, 94, 94, 94, 111, 111, 111, 112, 112, 112, 113, 113, 113, 119, 123, 123, 124, 124, 125, 125, 126, 126, 126, 129, 129, 129, 131, 131, 141, 141, 147, 147, 148, 148], "ζ = 1/2": [33, 36, 41, 42, 43, 45, 46, 46, 46, 54, 54, 54, 55, 55, 55, 69, 71, 71, 82, 87, 88, 88, 89, 89, 90, 92, 92, 113, 115, 118, 121, 121, 123, 124, 124, 130, 131, 131, 131, 132, 134, 135, 142, 143, 145, 152, 153, 156, 159, 160, 162]}, "(0, 0, ζ)": {"ζ = 0": [0, 0, 0, 13, 13, 14, 14, 19, 20, 21, 21, 31, 39, 39, 40, 40, 40, 40, 66, 69, 71, 76, 76, 84, 84, 86, 86, 107, 107, 130, 130, 131, 131, 133, 133, 133, 136, 136, 138, 138, 139, 139, 148, 155, 157, 164, 171, 175, 176, 177, 178], "ζ = 3/4*": [4, 4, 5, 11, 11, 15, 15, 15, 21, 21, 23, 30, 39, 39, 40, 40, 40, 40, 66, 69, 71, 76, 76, 83, 83, 86, 86, 106, 106, 130, 130, 131, 131, 131, 133, 133, 136, 136, 138, 138, 139, 139, 150, 155, 157, 165, 170, 175, 176, 177, 178], "ζ = 3/2": [8, 8, 8, 8, 10, 11, 16, 16, 21, 21, 25, 29, 39, 39, 40, 40, 40, 40, 66, 68, 71, 77, 77, 83, 83, 86, 86, 105, 105, 130, 130, 130, 130, 130, 133, 133, 136, 136, 138, 138, 139, 139, 152, 154, 157, 167, 168, 175, 176, 176, 178]}}, "density_of_states": {"bin_width_cm-1": 10, "percent_of_modes": [0, 1, 2, 5, 13, 7, 4, 4, 5, 4, 7, 7, 15, 11, 4, 7, 3, 1]}, "mean_frequency_cm-1": 97, "mean_frequency_by_element_cm-1": {"Bi": 73, "Se": 119}, "debye_temperature_of_the_mean_frequency_K": 186, "widest_gap_cm-1": 0, "zero_point_energy_meV_per_atom": 18.1, "vibrational_free_energy_meV_per_atom": {"50 K": 16, "100 K": 8, "200 K": -23, "298 K": -67, "600 K": -244, "1000 K": -539}, "vibrational_entropy_J_per_K_mol_atoms": {"50 K": 9.5, "100 K": 21.8, "200 K": 37.5, "298 K": 47.1, "600 K": 64.3, "1000 K": 77.0}, "isochoric_heat_capacity_J_per_K_mol_atoms": {"50 K": 13.8, "100 K": 20.9, "200 K": 23.8, "298 K": 24.4, "600 K": 24.8, "1000 K": 24.9}, "isochoric_specific_heat_at_298_K_J_per_g_K": 0.174, "mean_on_site_force_constant_N_per_m": {"Bi": 84, "Se": 70}, "rms_displacement_along_one_axis_at_298_K_Å": {"Bi": 0.123, "Se": 0.107}, "rms_displacement_along_one_axis_at_0_K_Å": {"Bi": 0.038, "Se": 0.045}, "rms_displacement_by_axis_at_298_K_Å": {"Bi": {"c": 0.142, "perpendicular to c": 0.112}, "Se": {"c": 0.118, "perpendicular to c": 0.101}}}, "measured": ["Measured: standard entropy 880.3 J/(mol K), or 51.78 J/(K·mol of atoms) (powder, 298 K, EMF of concentration cells).", "Measured: standard entropy 880.3 J/(mol K) (powder, 298 K, EMF of concentration cells).", "Measured: standard entropy 51.78 J/(K·mol of atoms) (powder, 298 K, EMF of concentration cells)."], "structure": {"cell": {"a": 4.19, "c": 99.802}, "sites": [["Bi", "6c", 0, 0, 0.1154], ["Bi", "6c", 0, 0, 0.1755], ["Bi", "6c", 0, 0, 0.3525], ["Bi", "6c", 0, 0, 0.4106], ["Se", "3a", 0, 0, 0], ["Se", "6c", 0, 0, 0.0621], ["Se", "6c", 0, 0, 0.2367], ["Se", "6c", 0, 0, 0.2989], ["Se", "6c", 0, 0, 0.4643]], "relaxed_in": "r²SCAN+rVV10", "starting_structure": "a calculated one from the Materials Project"}, "ground_state": {"method": "r²SCAN+rVV10", "program": "dft", "energy_above_hull_meV_per_atom": 4, "magnetic_order": "none"}, "notes_on_the_results": {"notes": ["The zone's boundary is listed only where a wave doubles the cell. The softest mode there has 76% of its kinetic energy on Bi and 24% on Se, and moves the atoms mostly perpendicular to c. Bi moves furthest.", "The spectrum has no gap wider than 6 cm⁻¹.", "The displacements are rough, since they rest on long waves that slide layers, chains or molecules past one another.", "It's calculated as a metal, without LO–TO splitting, so if the real crystal has a gap, the top of each band of modes may be too low.", "The remaining notes are on the crystal's structure and ground state.", "The ground state's bands, in r²SCAN+rVV10, touch or overlap only slightly, and that functional can close a real gap.", "Spin–orbit coupling takes the ground state's density of states at the Fermi level from 0.04 to 0.09 per eV per atom."]}, "run_times": {"this_property": ["r²SCAN+rVV10 single point, 74 runs: from 18 s (17 atoms, 200 k-points) to 6.6 min (34 atoms, 196 k-points) on 16 vCPUs (AMD EPYC), summing to 4.2 h.", "phonopy, phonon spectrum and thermal properties from given force constants (17 atoms): 2 s on 4 vCPUs (AMD EPYC).", "phonopy, phonon density of states from given force constants (17 atoms): 2 s on 4 vCPUs (AMD EPYC).", "phonopy, phonon dispersion from given force constants (17 atoms): 2 s on 4 vCPUs (AMD EPYC).", "Together these used 68 vCPU-hours."]}}